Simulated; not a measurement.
{"formula": "Zr2Pt2AlBi", "space_group": "I-42d", "property": "Pockels effect", "method": {"name": "r²SCAN perturbation theory for χ⁽²⁾, the Raman tensors, the Born charges and the vibrations at Γ, in a clamped cell at 0 K and at low optical frequency", "program": "The DFT code, with our own scripts for combining those by Veithen, Gonze and Ghosez's formula", "known_error": "In our tests on three crystals whose gaps in r²SCAN are under 1.5 eV, CdSe's r was 0.9 times the measured one, GaAs's 1.4 times, and CuCl's had the wrong sign."}, "notes": ["r is in Voigt's notation, with x, y and z along a, b and c. Symmetry gives the entries that aren't listed, and all change sign in the inverted crystal.", "Each largest value is over all polarisations of the light and directions of the field. The field's sense, which isn't given, is the one that makes r positive, and its parts' signs follow that.", "A field E changes the refractive index n by −n³rE/2.", "If spin–orbit coupling, which this response leaves out, makes the real gap narrower than r²SCAN's is without it, the electrons' response is probably larger, and if it closes or inverts the gap these values don't hold.", "The tests that give the known error had no compound of Bi.", "The remaining notes are on the crystal's structure and ground state.", "In an intermetallic compound, boride, carbide or silicide of a transition metal, the gap in r²SCAN can be too wide as well as too narrow.", "With spin–orbit coupling a gap in r²SCAN is usually too narrow, so it needn't be nearer the real one than the gap without."], "structure": {"cell": {"a": 6.366, "c": 12.704}, "sites": [["Zr", "8c", 0, 0, 0.2454], ["Pt", "8d", 0.2289, 0.25, 0.125], ["Al", "4a", 0, 0, 0], ["Bi", "4b", 0, 0, 0.5]], "relaxed_in": "r²SCAN", "starting_structure": "a calculated one from the Open Quantum Materials Database"}, "values": {"largest_r_pm_per_V": 0.94, "largest_n3r_pm_per_V": 68.1, "largest_n3r_over_the_permittivity_along_the_field_pm_per_V": 3.12, "of_the_largest_r": {"light_polarised": "at θ = 53° from z and φ = 45° from x", "field": "at θ = 58° from z and φ = 45° from x", "electrons_part_pm_per_V": 1.37, "ions_part_pm_per_V": -0.43, "clamped_permittivity_along_the_field": 21.9, "vibrations_that_give_most": [{"frequency_cm-1": 206, "part_pm_per_V": -0.19, "kinetic_energy": "78% on Zr"}, {"frequency_cm-1": 190, "part_pm_per_V": -0.19, "kinetic_energy": "58% on Zr and 37% on Pt"}, {"frequency_cm-1": 171, "part_pm_per_V": -0.15, "kinetic_energy": "48% on Zr, 33% on Pt and 13% on Bi"}]}, "r_pm_per_V": {"r41": -0.83, "r63": -0.78}, "electrons_parts_pm_per_V": {"r41": -1.19, "r63": -1.2}, "ions_parts_pm_per_V": {"r41": 0.35, "r63": 0.42}, "refractive_indices_for_light_polarised": {"across c": 4.156, "along c": 4.177}}, "ground_state": {"method": "r²SCAN", "program": "dft", "energy_above_hull_meV_per_atom": 0, "magnetic_order": "none"}, "notes_on_the_results": {"notes": ["The electrons' response keeps r²SCAN's own gap, which is about 1.1 eV on its k-mesh, though a mesh can miss the band edges. The cell is clamped, as above its acoustic resonances, so the part that a piezoelectric strain adds is left out.", "The product n³r is largest for about the same light and field as r.", "The ratio of n³r to the clamped permittivity along the field is largest for about the same light and field as r."]}, "run_times": {"this_property": ["r²SCAN DFPT Raman tensors and χ⁽²⁾ with their ground state (12 atoms, 4×4×4 k-mesh, 7×7×7 k-mesh for the density and further k-points of its own for the field's response): 7.9 min on 16 vCPUs (Intel Xeon).", "r²SCAN DFPT Γ-point phonons, permittivity and Born charges with their ground state (12 atoms, 5×5×5 k-mesh, further k-points of its own for the field's response): 93 s on 16 vCPUs (AMD EPYC).", "Together these used 2.5 vCPU-hours."]}}